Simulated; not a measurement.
{"formula": "C12H8N2O4S3", "space_group": "P2_12_12", "property": "electric field gradients and quadrupole couplings", "method": {"name": "r²SCAN+rVV10", "program": "dft", "known_error": "In our tests on 74 crystals, 83 quadrupole couplings of various elements lay typically 10% from the measured ones, and within 25% four times in five, though small ones can be far off."}, "notes": ["The gradients are for atoms at rest. Vzz is the tensor's principal value of largest size. A coupling is the size of eQVzz/h, for the isotope's tabulated quadrupole moment Q (Stone, IAEA, INDC(NDS)-0833, 2021). A site's number counts its element's sites in the structure's order.", "Our tests had no ²H, and no ¹⁴N in a molecule. Where water or a CH₃, NH₃ or NH₄ group turns, a measured coupling is an average, and can be far smaller.", "The remaining notes are on the crystal's structure and ground state.", "In a crystal of molecules, the gap in r²SCAN+rVV10 was typically 35 to 45% narrower than by G₀W₀ in our tests."], "caution": "Some of these results are doubtful; see the notes after them.", "values": {"sites": {"C1": {"Vzz_1e21_V_per_m2": 3.03, "asymmetry": 0.06}, "C2": {"Vzz_1e21_V_per_m2": 3.74, "asymmetry": 0.05}, "C3": {"Vzz_1e21_V_per_m2": -2.46, "asymmetry": 0.47}, "C4": {"Vzz_1e21_V_per_m2": 3.32, "asymmetry": 0.38}, "C5": {"Vzz_1e21_V_per_m2": 2.59, "asymmetry": 0.81}, "C6": {"Vzz_1e21_V_per_m2": 2.6, "asymmetry": 0.44}, "H1": {"Vzz_1e21_V_per_m2": 2.84, "asymmetry": 0.06, "isotope": "2H", "quadrupole_coupling_size_MHz": 0.197, "highest_NQR_line_MHz": 0.15}, "H2": {"Vzz_1e21_V_per_m2": 2.81, "asymmetry": 0.06, "isotope": "2H", "quadrupole_coupling_size_MHz": 0.194, "highest_NQR_line_MHz": 0.149}, "H3": {"Vzz_1e21_V_per_m2": 2.84, "asymmetry": 0.03, "isotope": "2H", "quadrupole_coupling_size_MHz": 0.197, "highest_NQR_line_MHz": 0.149}, "H4": {"Vzz_1e21_V_per_m2": 2.83, "asymmetry": 0.07, "isotope": "2H", "quadrupole_coupling_size_MHz": 0.195, "highest_NQR_line_MHz": 0.15}, "O1": {"Vzz_1e21_V_per_m2": -20.3, "asymmetry": 0.82, "isotope": "17O", "quadrupole_coupling_size_MHz": 12.6, "highest_NQR_line_MHz": 3.42}, "O2": {"Vzz_1e21_V_per_m2": -21.8, "asymmetry": 0.74, "isotope": "17O", "quadrupole_coupling_size_MHz": 13.5, "highest_NQR_line_MHz": 3.73}, "N": {"Vzz_1e21_V_per_m2": -2.31, "asymmetry": 0.32, "Vzz_axis": "at 59° to its shortest bond (to O)", "isotope": "14N", "quadrupole_coupling_size_MHz": 1.14, "highest_NQR_line_MHz": 0.949}, "S1": {"Vzz_1e21_V_per_m2": -27.9, "asymmetry": 0.57, "isotope": "33S", "quadrupole_coupling_size_MHz": 46.7, "highest_NQR_line_MHz": 24.6}, "S2": {"Vzz_1e21_V_per_m2": -22.8, "asymmetry": 0.82, "isotope": "33S", "quadrupole_coupling_size_MHz": 38.2, "highest_NQR_line_MHz": 21.2}}}, "structure": {"cell": {"a": 11.942, "b": 13.364, "c": 4.045}, "sites": [["C", "4c", 0.1064, 0.3971, 0.2496], ["C", "4c", 0.1536, 0.4709, 0.449], ["C", "4c", 0.1686, 0.8838, 0.5366], ["C", "4c", 0.1707, 0.3161, 0.1578], ["C", "4c", 0.2189, 0.8091, 0.7337], ["C", "4c", 0.2356, 0.9651, 0.4502], ["H", "4c", 0.0206, 0.4018, 0.165], ["H", "4c", 0.1045, 0.5346, 0.5289], ["H", "4c", 0.1374, 0.2575, 0.0013], ["H", "4c", 0.2016, 0.0236, 0.2949], ["O", "4c", 0.0615, 0.7115, 0.713], ["O", "4c", 0.1977, 0.662, 0.0261], ["N", "4c", 0.1563, 0.7222, 0.8316], ["S", "2a", 0, 0, 0.1221], ["S", "4c", 0.0266, 0.8741, 0.4101]], "relaxed_in": "r²SCAN+rVV10", "starting_structure": "a measured one from the Crystallography Open Database"}, "ground_state": {"method": "r²SCAN+rVV10", "program": "dft", "energy_above_hull_meV_per_atom": 447, "magnetic_order": "none"}, "notes_on_the_results": {"notes": ["By Löwdin's projections, N's p orbital along the axis of Vzz holds 1.13 electrons, and the two across it 1.06 each on average. These counts move charge from anions to cations, so they compare only between sites with like neighbours, and to about 0.03 electron. In our tests an imbalance of under 0.2 electron followed the gradient poorly.", "Where the asymmetry is near 1, Vzz's sign and axis say little."]}, "run_times": {"this_property": ["r²SCAN+rVV10 single point with electric field gradients (58 atoms, 72 k-points): 17 s on 16 vCPUs (AMD EPYC).", "r²SCAN+rVV10 single point (58 atoms, 72 k-points): 52 s on 16 vCPUs (Intel Xeon).", "Together these used 18 vCPU-minutes."]}}